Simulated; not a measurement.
{"formula": "C4H5N3S", "space_group": "P-1", "property": "spin–orbit splittings at the band edges", "method": {"name": "r²SCAN with spin–orbit coupling", "program": "dft", "known_error": "In our tests on 11 semiconductors with no atom heavier than tellurium, r²SCAN's split-off energies were typically 5% under the measured ones (in Carrier and Wei, arXiv:cond-mat/0403409), while its gaps are usually too narrow, and its spin splittings have had only one test against measurement (Sakano et al., arXiv:1205.3005)."}, "notes": ["The bands, and so the gap, were made self-consistent with spin–orbit coupling, with no atom moved.", "The crystal has an inversion, which with time reversal keeps every level twofold, so no band's spins are split.", "Coordinates of k are in the reciprocal axes of the conventional cell.", "The remaining notes are on the crystal's structure and ground state.", "In a crystal of molecules, the gap in r²SCAN+rVV10 was typically 35 to 45% narrower than by G₀W₀ in our tests."], "caution": "The crystal's structure or ground state is in some doubt; see the notes after the results.", "values": {"r²SCAN_gap_without_the_coupling_eV": 3.99, "r²SCAN_gap_with_the_coupling_eV": 3.99, "valence_top_at": "zone-boundary point k = (0, 0, 0.5)", "conduction_bottom_at": "zone-boundary point k = (0.5, 0.5, 0)", "valence_spin_splitting_meV": 0, "valence_spin_splitting_coefficient_α_eV_Å": 0, "conduction_spin_splitting_meV": 0, "conduction_spin_splitting_coefficient_α_eV_Å": 0}, "structure": {"cell": {"a": 6.462, "b": 6.442, "c": 6.654, "alpha": 80.82, "beta": 80.93, "gamma": 83.18}, "sites": [["C", "2i", 0.0588, 0.1603, 0.1916], ["C", "2i", 0.1883, 0.3194, 0.2481], ["C", "2i", 0.3588, 0.2948, 0.7286], ["C", "2i", 0.4312, 0.015, 0.2544], ["H", "2i", 0.055, 0.1788, 0.0266], ["H", "2i", 0.1002, 0.8329, 0.7267], ["H", "2i", 0.1354, 0.352, 0.4056], ["H", "2i", 0.1777, 0.4672, 0.1431], ["H", "2i", 0.4746, 0.6885, 0.7607], ["N", "2i", 0.3146, 0.4766, 0.7271], ["N", "2i", 0.3828, 0.0914, 0.7319], ["N", "2i", 0.4049, 0.2241, 0.2296], ["S", "2i", 0.1949, 0.9023, 0.2682]], "relaxed_in": "r²SCAN+rVV10", "starting_structure": "a measured one from the Crystallography Open Database"}, "ground_state": {"method": "r²SCAN+rVV10", "program": "dft", "energy_above_hull_meV_per_atom": 209, "magnetic_order": "none"}, "notes_on_the_results": {"notes": ["Without the coupling, neither edge is a threefold level that lies clear of the other bands, so no split-off energy is given.", "The remaining notes are on the crystal's structure and ground state.", "Learned potentials relaxed some other structures of this formula and put them higher, and DFT didn't calculate them, so one may still be lower."]}, "run_times": {"this_property": ["r²SCAN single point, 2 runs (26 atoms): 6 s (48 k-points) and 11 s (168 k-points) on 16 vCPUs (AMD EPYC).", "r²SCAN single point with band energies, 2 runs (26 atoms, 48 k-points): 9 s (bands at 155 k-points) and 10 s (bands at 61 k-points) on 16 vCPUs (AMD EPYC).", "r²SCAN+SOC single point with band energies (26 atoms, 48 k-points, with a search for the band edges over many further k-points): 13 s on 16 vCPUs (AMD EPYC).", "Together these used 13 vCPU-minutes."]}}